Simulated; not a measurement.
{"title": "Selective deposition: a molecule's loss from a full layer of SiMe₂(NMe₂)₂ [bis(dimethylamino)dimethylsilane] on bare Pt(111), by heat", "notation": "A star marks what is bound to the surface. Where an atom or a bond is called the face's, it may be the layer's.", "scope": "Only a few sorts of loss were searched, and “the by-product” is whatever leaves the layer. The molecule's going back as it came isn't among them. What a scission leaves on the metal wasn't followed further.", "series": [{"series": "Selective deposition: a molecule's loss from a layer of SiMe₂(NMe₂)₂ [bis(dimethylamino)dimethylsilane] on each surface, by heat", "what_changes": "the surface"}, {"series": "Selective deposition: a molecule's loss from a layer of each inhibitor on bare Pt(111), by heat", "what_changes": "the inhibitor"}], "method": {"slab": "The slab was cut from the bulk crystal, with 4 atomic layers. The lowest 2 are held at the bulk's places. Its pattern was then repeated in a wider cell. It carries a layer of SiC₆H₁₇N₂ from SiMe₂(NMe₂)₂, held by C–Pt and N–Pt bonds (SiMe₂(NMe₂)₂ → SiC₆H₁₇N₂* + ½ H₂), with 2 in the cell, or 1.2 per nm². Learned potentials proposed that packing, and it's full by our own criterion. For each sort of loss up to three molecules were tried, from the half that the potential finds better held (or the nearest pairs, for a disulfide), and the easiest is given. A weaker one may go sooner, and the last ones later. For this record DFT relaxed all but the 50 held atoms of the slab's 152 (Pt₁₀₀Si₂C₁₂H₃₄N₄), in a periodic cell of 13.88 by 13.88 Å at 120° (1.67 nm²) that is 27.5 Å high.", "dft": "Plane-wave PAW DFT, with a cutoff of 570 eV (around which the plane waves fade out), a 2×2 mesh of k-points shifted from Γ by 0.5 and 0.5 of a step, Gaussian smearing of 0.2 eV and a dipole correction. Structures were converged on r²SCAN+rVV10's own forces, to 0.03 eV/Å unless a doubt says otherwise, by our optimiser, in which a learned potential only chooses the next point. Each energy is then a single point with a search for lower electronic states, magnetic ones included. The values in optB88-vdW, rev-vdW-DF2 and RPBE are such single points on r²SCAN+rVV10's structures, and not those methods' own minima or saddles. RPBE has no dispersion term, so can put a state that dispersion binds, as it does a large adsorbed molecule, far too high.", "search_for_reactions": "The sorts of reaction were chosen by rule, from the molecule's groups and the face's sites. Each was searched with the potential PET-MAD (PET-MAD-S 1.6, learned from r²SCAN without spin), with D3(BJ) added, from many conformers at a few sites of each kind, by climbing from half-made bonds and by driving them. DFT followed the likeliest paths of the likeliest sorts, going by their tops and by how firmly their products are held. A product is its own path's, and a lower one may lie at another site. A saddle has a negative curvature in DFT, and was followed down on both sides. No barrier was searched for between the layer and a path's own start. A lower path, or another reaction altogether, may exist.", "warnings": "The optimiser's points go through the program's interface for dynamics, which can warn of a trajectory's energy whenever the search jumps to an unrelated structure. A real change of electronic state at a given structure shows against its single point, and is then listed as a doubt.", "states": "All of these are r²SCAN+rVV10's, unless a key names another method. An atom's number is its place in the cell, and a bonded neighbour is any atom within about 1.3 times the sum of the covalent radii, which at a saddle can be a mere contact. Energies count from the surface before the step, with any arriving gas far away. An imaginary wavenumber is from DFT's curvature along a direction that the optimiser's model gave, so its size is a lower limit. The dipole is the whole cell's, and is positive where its positive end is on top. Lists of vibrations hold the other atoms still, and so can give a smaller imaginary one. Positions are those of the molecule and the atoms that hold it, with the vacuum along +z."}, "known_errors": ["This method's transition states missed our check against measurements: r²SCAN+rVV10 put 18 of 19, mostly of small molecules on silicon and metals, lower against the gas than experiments do, and was off by 0.38 eV on average (76% of their mean size, or 3.7 decades in a rate at 250 °C), and rev-vdW-DF2 by 0.30 eV (59%). A second check judged r²SCAN+rVV10's mean errors by pass marks that we fixed beforehand. Its measurements are mostly of small molecules, and its desorptions mostly of weakly bound ones, near 200 K. The 55 free-energy barriers to desorption from metals were 22% off, mostly too high, which passes, but is no better than guessing one value for all (rev-vdW-DF2 was 30% off, mostly too low, and misses). Without Au and Ag r²SCAN+rVV10's error is 32%, which would miss. The 31 on bare oxides and graphite were 18% off, which passes (rev-vdW-DF2 was 29% off, and misses). The 20 prefactors of desorption were 1.5 decades off, mostly too high, which only just passes, but is no better than guessing one value for all. The 16 free-energy barriers to a first reaction on metals were 26% off, mostly too low, which misses (rev-vdW-DF2 was 26% off, mostly too low, and misses). The 14 free-energy barriers to a layer's decomposition on metals were 51% off, mostly too high, which misses, and is no better than guessing one value for all (rev-vdW-DF2 was 50% off, and misses). The worst was four times too high, in a perfect layer that left its fragments no free site, and 3 more layers gave no value. The 10 chances that a precursor reacts at a collision were 4.2 decades off, too high in 8, which misses, and is no better than guessing one value for all (rev-vdW-DF2 was 4.0 decades off, too high in 8, and misses). About half of those references are our estimates from the dose that saturates a face, whereas the calculation is for its best site. The 12 chances that H₂ or CH₄ reacts at a collision with a metal were 1.6 decades off, too high in 12, which passes (rev-vdW-DF2 was 1.0 decades off, too high in 10, and passes). The 43 full layers' densities were 27% off, which misses. On metals the outcome was right for 42 of 43 molecules that react on heating, and 18 of 27 that leave whole, which misses. Another 5 of its slowest cases hadn't ended. No rate was checked for a precursor of Mo, Ru or Hf, on a native oxide, or for any precursor on a layer.", "Outside the rates, energies are electronic ones, extrapolated to no smearing, with no zero-point, thermal or entropy terms and no spin–orbit coupling. They hold for this slab and coverage, and the slab's size wasn't varied for this case.", "The layer is one small, perfect patch, and its neighbours' rearranging adds noise to every energy. A molecule beside a gap, a step or an earlier loss may go much sooner. One that has made further bonds to the face or to its neighbours, which this layer leaves out, may go much later.", "These are calculated steps on ideal slabs, and no forecast of whether or where a film grows, even where the methods agree. A rule that we built on such steps called 22 of 50 published cases of selective deposition rightly (44%), where always saying “no selectivity” gets 25."], "doubts": ["Only the scission of one of each molecule's Si–C bonds was searched. Its other bonds may part far sooner.", "Some of these results are doubtful; see the notes after them."], "reactions": [{"sort": "Si–C scission", "equation": "C₆H₁₇N₂Si* → CH₂* + C₅H₁₅N₂Si*", "reacting_bonds": {"where_the_path's_search_began": "with the Si brought to a Pt atom bonded to one C and nine Pt, for the first molecule that was tried", "bonds_to_break": ["Si101–C102"], "pairs_that_the_search_drew_together": ["Si101–Pt87"], "bonds_free_to_break_or_stay": ["N110–Pt88", "N119–Pt92"]}, "outcome": "One saddle was found on the path.", "values": [{"quantity": "energy of the highest saddle, from the surface before it", "eV": {"r²SCAN+rVV10": 1.24, "optB88-vdW": 1.29, "rev-vdW-DF2": 1.19, "RPBE": 1.29}, "agreement": "The slab's 3 methods with dispersion agree on the sign, and span 0.10 eV, or 8% of r²SCAN+rVV10's value. RPBE, without dispersion, has the same sign as r²SCAN+rVV10."}, {"quantity": "reaction energy with all the products on the surface, from the surface before it", "eV": {"r²SCAN+rVV10": -0.03, "optB88-vdW": 0.12, "rev-vdW-DF2": 0.03, "RPBE": 0.1}, "agreement": "The slab's 3 methods with dispersion lie on both sides of zero, and span 0.15 eV."}], "states": [{"state": "the path's start", "is": "a minimum", "energy_eV": 0.0, "lengths_Å": {"Si101–C102": 1.83, "Si101–Pt87": 3.21, "N110–Pt88": 2.22, "N119–Pt92": 2.22}}, {"state": "the saddle", "is": "a saddle", "energy_eV": 1.24, "lengths_Å": {"Si101–C102": 2.04, "Si101–Pt87": 2.47, "N110–Pt88": 2.15, "N119–Pt92": 2.2}, "imaginary_wavenumber_per_cm": 337, "bonded_neighbours_Å": {"Pt87": "C102 2.07, Si101 2.47, 9 Pt at 2.77 to 2.96", "Pt88": "N110 2.15, 9 Pt at 2.76 to 2.95", "Pt92": "N119 2.20, 9 Pt at 2.71 to 2.95", "Si101": "N119 1.83, N110 1.89, C105 1.90, C102 2.04, Pt87 2.47", "C102": "H104 1.09, H103 1.09, Si101 2.04, Pt87 2.07, Pt86 2.50", "N110": "C109 1.48, C111 1.48, Si101 1.89, Pt88 2.15", "N119": "C120 1.48, C118 1.49, Si101 1.83, Pt92 2.20"}, "bader_charges_e": {"Pt87": -0.18, "Pt88": 0.12, "Pt92": 0.09, "Si101": 2.81, "C102": -0.7, "N110": -1.3, "N119": -1.34}, "work_function_eV": 3.42, "dipole_e_Å": 2.21, "other_bonds_since_the_reactants": "Pt86–C102 formed"}, {"state": "the path's end", "is": "a minimum", "energy_eV": -0.03, "lengths_Å": {"Si101–C102": 3.1, "Si101–Pt87": 2.31, "N110–Pt88": 2.18, "N119–Pt92": 2.18}, "bonded_neighbours_Å": {"Pt87": "C102 2.08, Si101 2.31, 8 Pt at 2.84 to 3.08", "Pt88": "N110 2.18, 9 Pt at 2.75 to 2.93", "Pt92": "N119 2.18, 9 Pt at 2.71 to 2.93", "Si101": "N110 1.83, N119 1.83, C105 1.89, Pt87 2.31", "C102": "H103 1.09, H104 1.09, Pt86 1.99, Pt87 2.08", "N110": "C109 1.47, C111 1.47, Si101 1.83, Pt88 2.18", "N119": "C120 1.48, C118 1.48, Si101 1.83, Pt92 2.18"}, "bader_charges_e": {"Pt87": -0.5, "Pt88": 0.05, "Pt92": 0.07, "Si101": 2.77, "C102": -0.16, "N110": -1.36, "N119": -1.35}, "work_function_eV": 3.4, "dipole_e_Å": 2.24, "other_bonds_since_the_reactants": "Pt86–C102 formed"}], "vibrations_at_its_top": {"method": "r²SCAN+rVV10, harmonic, with imaginary wavenumbers written as negative", "moving_atoms": "CH2Pt2Si", "zero_point_energy_less_the_reactants_eV": -0.07, "wavenumbers_per_cm": [3140, 3049, 1353, 817, 723, 687, 555, 476, 460, 359, 239, 131, 129, 105, 94, 89, 83, -281]}, "positions_Å": {"the saddle": "Pt86 -1.33 8.86 12.91; Pt87 0.13 11.25 12.98; Pt88 1.46 13.67 12.89; Pt92 2.94 11.12 12.94; Si101 1.05 11.61 15.24; C102 -0.46 10.33 14.73; H103 -0.09 9.37 15.10; H104 -1.37 10.64 15.22; C105 0.68 11.58 17.10; C109 0.15 14.16 15.55; N110 1.34 13.46 15.03; C111 2.49 14.12 15.70; C118 2.60 9.38 15.53; N119 2.69 10.80 15.10; C120 3.86 11.34 15.84", "the path's end": "Pt86 -1.40 8.79 12.87; Pt87 0.08 11.19 13.23; Pt88 1.47 13.71 12.93; Pt92 2.93 11.17 12.96; Si101 1.30 11.96 15.03; C102 -0.88 9.84 14.49; H103 -0.21 9.27 15.14; H104 -1.69 10.27 15.08; C105 0.50 11.62 16.71; C109 0.40 14.46 15.68; N110 1.57 13.77 15.10; C111 2.76 14.42 15.67; C118 2.71 9.70 15.66; N119 2.90 11.07 15.13; C120 4.11 11.60 15.78"}}], "rates": {"about": "Rates are by transition-state theory, from each named method's energies on r²SCAN+rVV10's structures, with a value for each temperature. The spread is the range of the methods' logarithms. rev-vdW-DF2 and optB88-vdW are close kin, so their agreement shows little. Gases are ideal, with their translation, rigid rotation, symmetry number and spin. Calculated vibrations are r²SCAN+rVV10's harmonic ones, of the whole molecule and of the surface's light atoms that it engages. A small imaginary one counts as real, and any under 50 cm⁻¹ is raised to that. Estimated vibrations come from a rule of ours, which turns a gas's rigid motions into soft vibrations and is fitted to calculated ones, so their prefactors are only typical ones. On 919 calculated states, most of them outside that fit, it misses the free energy's thermal part by 12% on average (about 13-fold in a rate at 280 °C), and by far more with bulky ligands, so it's shifted to match a like calculated state where there is one. “At once” marks a constant over kT/h, about 10¹³ s⁻¹, where this theory fails and no spread is given. A reaction's rate is how fast an unreacted site is converted for good, if that were its only reaction. A product can fall back until its by-product leaves, or until a further step uses it up, which is assumed to take a second. Only the time that a site spends unreacted is counted, so a rate can exceed that step's. Tunnelling, other conformers and a weakly bound molecule's free gliding are left out, so the spread isn't the whole error. These are single steps on an ideal face, and not rates of growth.", "celsius": [150, 250, 350, 450], "reactions": [{"equation": "C₆H₁₇N₂Si* → CH₂* + C₅H₁₅N₂Si*", "note": "By r²SCAN+rVV10 at 250 °C its product mostly falls back, so its rate rests on the assumed further step, and would be higher if that is quicker, as when its parts move apart on the metal or one of them desorbs.", "vibrations": "calculated and estimated", "over_its_transition_state": {"log10_prefactor_per_second_at_250_C": 13.5, "arrhenius_activation_energy_eV_at_250_C": {"r²SCAN+rVV10": 1.22, "rev-vdW-DF2": 1.17, "optB88-vdW": 1.27}, "log10_rate_constant_per_second": {"r²SCAN+rVV10": [-0.9, 1.8, 3.7, 5.1], "rev-vdW-DF2": [-0.4, 2.3, 4.1, 5.4], "optB88-vdW": [-1.5, 1.3, 3.3, 4.7], "spread": [1.1, 1.0, 0.8, 0.7]}}, "log10_reverse_rate_constant_per_second": {"r²SCAN+rVV10": [-2.2, 0.8, 2.8, 4.3], "rev-vdW-DF2": [-0.9, 1.8, 3.7, 5.0], "optB88-vdW": [-1.0, 1.7, 3.6, 5.0], "spread": [1.3, 1.0, 0.9, 0.7]}, "log10_rate_of_first_reaching_its_product_per_site_per_second": {"r²SCAN+rVV10": [-0.9, 1.8, 3.7, 5.1], "rev-vdW-DF2": [-0.4, 2.3, 4.1, 5.4], "optB88-vdW": [-1.5, 1.3, 3.3, 4.7], "spread": [1.1, 1.0, 0.8, 0.7]}, "log10_rate_per_site_per_second": {"r²SCAN+rVV10": [-0.9, 1.0, 0.9, 0.7], "rev-vdW-DF2": [-0.4, 0.5, 0.4, 0.4], "optB88-vdW": [-1.6, -0.4, -0.3, -0.3], "spread": [1.2, 1.4, 1.2, 1.0]}}]}, "notes_on_the_results": {"doubts": ["In C₆H₁₇N₂Si* → CH₂* + C₅H₁₅N₂Si* nothing was followed to the gas. Its products lie where the path ended, which may be far above their lowest places. So the molecule may decompose nearly as fast as it crosses that top."]}, "run_times": ["r²SCAN+rVV10 relaxation, with the learned potential PET-MAD choosing the steps (152 atoms): 465 s on 16 vCPUs (Intel Xeon).", "r²SCAN+rVV10 single point, with a search for lower electronic states, 4 runs (152 atoms): 2,289 to 4,212 s each on 16 vCPUs (AMD EPYC, Intel Xeon).", "search for the step's paths with the learned potential PET-MAD and D3(BJ) (152 atoms): 1,706 s on 32 vCPUs (Intel Xeon).", "r²SCAN+rVV10 search for saddles and their ends in the DFT code, with the learned potential PET-MAD choosing the steps (152 atoms): 2,657 s on 16 vCPUs (AMD EPYC).", "rev-vdW-DF2 single point, with a search for lower electronic states (152 atoms): 5,030 s on 16 vCPUs (Intel Xeon).", "optB88-vdW single point, with a search for lower electronic states (152 atoms): 4,448 s on 16 vCPUs (Intel Xeon).", "RPBE single point, with a search for lower electronic states (152 atoms): 3,027 s on 16 vCPUs (Intel Xeon).", "rev-vdW-DF2 single points on 2 structures in the DFT code, with a search for lower electronic states (152 atoms): 7,116 s on 16 vCPUs (Intel Xeon).", "optB88-vdW single points on 2 structures in the DFT code, with a search for lower electronic states (152 atoms): 3,896 s on 16 vCPUs (Intel Xeon).", "RPBE single points on 2 structures in the DFT code, with a search for lower electronic states (152 atoms): 3,530 s on 16 vCPUs (Intel Xeon).", "r²SCAN+rVV10 force constants by finite differences in the DFT code, 2 runs (152 atoms): 3,108 to 5,892 s each on 16 vCPUs (AMD EPYC, Intel Xeon)."]}